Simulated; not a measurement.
{"formula": "HfAu6In", "space_group": "C2/m", "property": "electric field gradients and quadrupole couplings", "method": {"name": "r²SCAN", "program": "dft", "known_error": "These runs use's own PAW data, which differ from the ground state's."}, "notes": ["The gradients are for atoms at rest. Vzz is the tensor's principal value of largest size. A coupling is the size of eQVzz/h, for the isotope's tabulated quadrupole moment Q (Stone, IAEA, INDC(NDS)-0833, 2021). A site's number counts its element's sites in the structure's order.", "Spin–orbit coupling is left out, which can move the gradients at and beside Hf, Au and In. In our tests it moved some heavy elements' by next to nothing, and Bi's in Bi₂Se₃ by over half."], "caution": "Some of these results are doubtful; see the notes after them.", "values": {"sites": {"Hf": {"Vzz_1e21_V_per_m2": -5.8, "asymmetry": 0.67, "isotope": "177Hf", "quadrupole_coupling_size_MHz": 472, "highest_NQR_line_MHz": 96.4}, "Au1": {"Vzz_1e21_V_per_m2": 6.06, "asymmetry": 0.14, "Vzz_axis": "at 18° to its shortest bond (to Hf)", "isotope": "197Au", "quadrupole_coupling_size_MHz": 80.1, "highest_NQR_line_MHz": 40.2}, "Au2": {"Vzz_1e21_V_per_m2": -3.25, "asymmetry": 0.9, "Vzz_axis": "towards a neighbouring Au", "isotope": "197Au", "quadrupole_coupling_size_MHz": 43.0, "highest_NQR_line_MHz": 24.2}, "Au3": {"Vzz_1e21_V_per_m2": -5.74, "asymmetry": 0.37, "Vzz_axis": "along a", "isotope": "197Au", "quadrupole_coupling_size_MHz": 75.9, "highest_NQR_line_MHz": 38.8}, "In": {"Vzz_1e21_V_per_m2": 6.11, "asymmetry": 0.07, "isotope": "115In", "quadrupole_coupling_size_MHz": 114, "highest_NQR_line_MHz": 19.0}}}, "structure": {"cell": {"a": 9.261, "b": 4.183, "c": 8.341, "beta": 115.74}, "sites": [["Hf", "2a", 0, 0, 0], ["Au", "4i", 0.2454, 0, 0.366], ["Au", "4i", 0.2545, 0, 0.8822], ["Au", "4i", 0.4971, 0, 0.7518], ["In", "2c", 0, 0, 0.5]], "relaxed_in": "r²SCAN", "starting_structure": "a calculated one from the Alexandria database"}, "ground_state": {"method": "r²SCAN", "program": "dft", "energy_above_hull_meV_per_atom": 30, "magnetic_order": "none"}, "notes_on_the_results": {"notes": ["By Löwdin's projections in the DFT code, Au1's d orbitals hold 9.70 electrons, and dxy + dx²−y² − (dxz + dyz)/2 − dz² is +0.02, with z along the axis of Vzz; Au2's d orbitals hold 9.63 electrons, and dxy + dx²−y² − (dxz + dyz)/2 − dz² is +0.02, with z along the axis of Vzz; Au3's d orbitals hold 9.66 electrons, and dxy + dx²−y² − (dxz + dyz)/2 − dz² is −0.03, with z along the axis of Vzz. These counts move charge from anions to cations, so they compare only between sites with like neighbours, and to about 0.03 electron. A positive imbalance makes Vzz more positive, but uneven p orbitals, which aren't counted, often outweigh it.", "The gradient at Au1, Au2 and Au3 is less sure than the known error says. Those of linear gold(I) were 11 to 38% too small, and those of square-planar gold(III) up to 1.9 mm/s off, most of all where the measured one is near zero.", "At Hf and In, a coarser mesh of k-points may change the gradient by up to a quarter, or by 0.04 × 10²¹ V/m² where it is small.", "Where the asymmetry is near 1, Vzz's sign and axis say little."]}, "run_times": {"this_property": ["r²SCAN single point with electric field gradients (8 atoms, 2,880 k-points): 70 s on 16 vCPUs (Intel Xeon).", "r²SCAN single point with electric field gradients on a coarser k-mesh as a check (8 atoms, 1,344 k-points): 64 s on 4 vCPUs (Intel Xeon).", "r²SCAN single point (8 atoms, 576 k-points): 18 s on 16 vCPUs (AMD EPYC).", "Together these used 28 vCPU-minutes."]}}